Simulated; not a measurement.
{"formula": "K6MgBr8", "space_group": "Fm-3m", "property": "band gap", "method": {"name": "HSE06, without phonons or spin–orbit coupling, but for the values that name the coupling", "program": "dft"}, "notes": ["The change that spin–orbit coupling makes to the gap is from HSE06 made self-consistent with it."], "structure": {"cell": {"a": 12.908}, "sites": [["K", "24d", 0, 0.25, 0.25], ["Mg", "4a", 0, 0, 0], ["Br", "8c", 0.25, 0.25, 0.25], ["Br", "24e", 0.2114, 0, 0]], "relaxed_in": "r²SCAN+rVV10", "starting_structure": "a calculated one, made by putting other elements into a structure from the Materials Project or the Crystallography Open Database and relaxing it with the learned potential PET-OMat"}, "values": {"band_gap_eV": 5.46, "gap_type": "direct", "valence_top_at": "Γ", "conduction_bottom_at": "Γ", "least_direct_gap_eV": 5.46, "band_gap_with_spin_orbit_eV": 5.29, "least_direct_gap_with_spin_orbit_eV": 5.29}, "ground_state": {"method": "r²SCAN+rVV10", "program": "dft", "energy_above_hull_meV_per_atom": 21, "band_gap_eV": 4.83, "magnetic_order": "none"}, "notes_on_the_results": {"on_the_method": {"known_error": "In our tests on ten ionic halides to which it gave 4 to 6 eV, HSE06 was 1.1 to 2.6 eV narrower than the measured band gap."}}, "run_times": {"this_property": ["HSE06 single point with band energies (15 atoms, 2×2×2 k-mesh, bands at 1 k-point): 9 s on 16 vCPUs (Intel Xeon).", "r²SCAN+SOC single point with band energies (15 atoms, 16 k-points, with a search for the band edges over many further k-points): 5 s on 16 vCPUs (AMD EPYC).", "HSE06+SOC single point (15 atoms, 2×2×2 k-mesh): 49 s on 16 vCPUs (Intel Xeon).", "r²SCAN single point, 2 runs (15 atoms): 8 s (16 k-points) and 12 s (4×4×4 k-mesh) on 4 vCPUs (Intel Xeon).", "r²SCAN single point with band energies, 2 runs (15 atoms, 16 k-points): 13 s (bands at 11 k-points) and 18 s (bands at 22 k-points) on 4 vCPUs (Intel Xeon).", "Together these used 20 vCPU-minutes."]}}